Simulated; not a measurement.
{"reaction": "MoO2Cl2(OH2) → MoO2Cl2 + H2O", "what": "Loss of OH2 from aquadichlorodioxomolybdenum as a neutral molecule, in the gas", "ligands": {"OH2": "aqua"}, "about": "Each species is calculated as one uncharged molecule in vacuum, in its lowest form found, whatever its form in a real solid, liquid or vapour. Molecules are chosen to fill series, and some have never been made.", "series": ["Loss of L from MoO2Cl2L as a neutral molecule, in the gas"], "method": {"program": "The DFT code, in Gaussian basis sets, with all electrons and scalar relativity (X2C).", "structures": "Shapes, conformers and spins were searched with the learned potential OrbMol-v2. The lowest few of each spin were then relaxed in PBE0-D3(BJ), which also gave the harmonic vibrations. That used x2c-TZVPPall on C and H, and the energies' basis on other atoms.", "energies": "Single points on those structures, each with a search for lower electronic states, in x2c-TZVPPall (quadruple zeta from K on) with added diffuse functions, and with no counterpoise correction. Open shells are unrestricted, and so is a singlet where that lowers it. Each species has the spin that is lowest in ωB97M-V, which is the main method. ωB97M(2) is a double hybrid.", "CCSD(T)": "On restricted Hartree–Fock orbitals, in x2c-TZVPPall, plus MP2's change on going to x2c-QZVPPall with added diffuse functions. Hf to Hg instead have cc-pwCVTZ-PP and cc-pwCVQZ-PP, with core potentials. The valence is correlated, with any shells just under it, and the rest is frozen. It isn't extrapolated to a complete basis.", "thermal_terms": "An ideal gas at 1 bar, of rigid rotors with PBE0-D3(BJ)'s unscaled harmonic vibrations. The entropy of modes under about 100 cm⁻¹ is damped by Grimme's formula. Only one conformer counts, so entropies and free energies of floppy molecules are rough. All the methods share these terms, and the spin–orbit shift.", "charges_and_bond_orders": "Intrinsic charges and spin populations come from the DFT code's own form of intrinsic atomic orbitals, and bond orders are Wiberg–Mayer indices in similar orbitals.", "spin_orbit_coupling": "Its shift is that of self-consistent two-component PBE0, in a triple-zeta basis with spin–orbit core potentials on heavy atoms. A light degenerate radical has its first-order lowering instead, and a free F, Cl or Br atom has its hydride's shift plus that lowering (an atom's from the DFT code's built-in PBE atom)."}, "check_against_measurements": "On 25 measured binding enthalpies of neutral ligands (mostly CO on transition metals, and amines and ethers on group 13), ωB97M-V is off by a mean of 13 kJ/mol (12%), and misses the marks that were set beforehand. Its changes between like molecules are 52% off, and 23 of the 27 clear ones have the right sign. The other methods' mean errors are PBE0-D3(BJ) 14% (a miss), r²SCAN-D4 17% (a miss), ωB97M(2) 27% (a miss), CCSD(T) 9.9% on 18. CCSD(T)'s leaves out 2 cases with a free Cu atom or opposed spins, withheld by a rule made after this check showed that such values can be far off.", "check_of_the_search": "Of 139 random reactions that were searched again, with 2.5 times the effort and other random starts, 0 of 263 species and 2 of 32 saddles came out over 4 kJ/mol lower. The largest fall in a barrier was 41 kJ/mol (13%). The reaction enthalpies moved by a mean of 0.1 kJ/mol (0.04%). That leaves out 1 whose repeat hadn't ended.", "products_less_reactants": {"enthalpy_at_298_K_kJ_per_mol": {"ωB97M-V": 35.2, "PBE0-D3(BJ)": 30.0, "r²SCAN-D4": 33.0, "ωB97M(2)": 37.3, "CCSD(T)": 35.6}, "agreement": "The 5 values agree on its sign. They span 7 kJ/mol, or 21% of ωB97M-V's.", "its_parts_kJ_per_mol": {"ωB97M-V electronic energy": 42.0, "spin–orbit shift": -0.1, "PBE0-D3(BJ) zero-point energy": -8.9, "heating to 298 K": 2.2}, "PBE0-D3(BJ)_entropy_at_298_K_J_per_mol_K": 133, "ωB97M-V_Gibbs_energy_at_1_bar_kJ_per_mol": {"298 K": -4, "500 K": -31, "700 K": -57}, "D3(BJ)_dispersion's_part_of_PBE0's_value_kJ_per_mol": 7.7}, "the_broken_bond_in_PBE0-D3(BJ)": {"ligand": "OH2", "distances_Å": {"Mo–O": 2.439}, "bond_order": 0.16, "relaxed_force_constant_N_per_m": 31, "ligand's_intrinsic_charge_e": 0.07, "ligand's_Bader_charge_e": 0.03, "electronic_energy_to_part_the_unrelaxed_fragments_kJ_per_mol": 65, "their_relaxation_afterwards_kJ_per_mol": {"the rest": -27, "the ligand": -1}}, "ceilings_on_the_rate": {"method": "A rough ceiling, as no path was searched: the equilibrium constant, times the rate at which the two products would rejoin if every collision of hard spheres 5 Å across did so, and at most kT/h. A barrier to rejoining, a change of spin or the need to line up makes the real rate lower, perhaps by powers of ten. It's the forward rate alone, in the high-pressure limit, so a small molecule at a reactor's pressure can be far slower, and a surface far faster. The rates aren't checked against measurements, and an error of 10 kJ/mol changes one 8-fold at 300 °C. The methods share their entropies, whose error can be tenfold too, and isn't in the spread.", "200 °C": {"log10_of_the_rate_per_s": {"ωB97M-V": 13.0, "PBE0-D3(BJ)": 13.0, "r²SCAN-D4": 13.0, "ωB97M(2)": 12.8, "CCSD(T)": 13.0}, "spread_across_methods_in_powers_of_ten": 0.2, "at the cap that kT/h sets": ["ωB97M-V", "PBE0-D3(BJ)", "r²SCAN-D4", "CCSD(T)"]}, "300 °C": "In every method it's at the cap that kT/h sets, 10^13.1 per s, so the energies don't limit it.", "400 °C": "In every method it's at the cap that kT/h sets, 10^13.1 per s, so the energies don't limit it."}, "species": [{"species": "MoO2Cl2(OH2)", "name": "aquadichlorodioxomolybdenum", "formula": "H2Cl2MoO3", "spin": "singlet", "starts_relaxed": {"by the learned potential": 40, "by DFT, until clearly higher": 6}, "in_PBE0-D3(BJ)": {"bonds_to_the_centre": [{"ligand": "O", "count": 2, "distances_Å": {"Mo–O": 1.657}, "bond_order": 1.9, "relaxed_force_constant_N_per_m": 878, "ligand's_intrinsic_charge_e": -0.44}, {"ligand": "Cl", "count": 2, "distances_Å": {"Mo–Cl": 2.296}, "bond_order": 0.75, "relaxed_force_constant_N_per_m": 207, "ligand's_intrinsic_charge_e": -0.39}, {"ligand": "OH2", "count": 1, "distances_Å": {"Mo–O": 2.439}, "bond_order": 0.16, "relaxed_force_constant_N_per_m": 31, "ligand's_intrinsic_charge_e": 0.07}], "angles_degrees": {"Cl–Mo–Cl": [127], "Cl–Mo–O": [76, 99, 111], "O–Mo–O": [86, 104, 169]}, "centre's_charge_e": {"intrinsic": 1.59, "Bader": 2.53}, "dipole_moment_D": 4.13, "highest_filled_level_eV": -9.43, "orbital_gap_eV": 6.36, "zero_point_energy_kJ_per_mol": 90.2, "entropy_at_298_K_J_per_mol_K": 394, "strongest_harmonic_infrared_bands_[cm⁻¹,km/mol]": [[396, 210], [416, 122], [1029, 203], [1072, 113], [1612, 123]], "atoms_Å": "Mo 0.000 0.000 0.000; O 1.620 0.193 0.291; O -0.068 -0.876 -1.409; Cl -0.934 -1.535 1.429; Cl -0.959 1.951 -0.737; O -0.363 1.270 2.050; H -0.833 0.772 2.724; H -0.842 2.090 1.905"}}, {"species": "MoO2Cl2", "name": "dichlorodioxomolybdenum", "formula": "Cl2MoO2", "spin": "singlet", "starts_relaxed": {"by the learned potential": 16, "by DFT, until clearly higher": 3}, "in_PBE0-D3(BJ)": {"bonds_to_the_centre": [{"ligand": "O", "count": 2, "distances_Å": {"Mo–O": 1.66}, "bond_order": 1.88, "relaxed_force_constant_N_per_m": 878, "ligand's_intrinsic_charge_e": -0.46}, {"ligand": "Cl", "count": 2, "distances_Å": {"Mo–Cl": 2.246}, "bond_order": 0.85, "relaxed_force_constant_N_per_m": 282, "ligand's_intrinsic_charge_e": -0.33}], "angles_degrees": {"Cl–Mo–Cl": [111], "Cl–Mo–O": [110], "O–Mo–O": [107]}, "centre's_charge_e": {"intrinsic": 1.57, "Bader": 2.49}, "dipole_moment_D": 1.17, "highest_filled_level_eV": -9.98, "orbital_gap_eV": 6.18, "zero_point_energy_kJ_per_mol": 24.6, "entropy_at_298_K_J_per_mol_K": 338, "strongest_harmonic_infrared_bands_[cm⁻¹,km/mol]": [[243, 3], [447, 30], [462, 118], [1036, 182], [1073, 121]], "atoms_Å": "Mo 0.000 0.000 0.000; O -0.266 -1.165 -1.152; O -1.480 0.655 0.369; Cl 0.886 -0.942 1.836; Cl 1.343 1.594 -0.836"}}, {"species": "H2O", "name": "water", "formula": "H2O", "smiles": "O", "spin": "singlet"}], "run_times": ["search over shapes, conformers and spins, with the learned potential OrbMol-v2, 3 runs (3 to 8 atoms): 13 to 50 s each on 4 vCPUs (AMD EPYC).", "PBE0-D3(BJ) relaxations and vibrations, in the DFT code, 3 runs (3 to 8 atoms): 7 to 498 s each on 4 vCPUs (AMD EPYC).", "single points in four functionals, with PBE0's charges and bond orders, in the DFT code, 3 runs (3 to 8 atoms): 13 to 119 s each on 4 vCPUs (AMD EPYC).", "PBE0 single points without and with spin–orbit coupling, in the DFT code, 3 runs (3 to 8 atoms): 3 to 15 s each on 4 vCPUs (AMD EPYC).", "CCSD(T) in a triple-zeta basis, and MP2 in a quadruple-zeta one, in the DFT code (8 atoms): 40 s on 16 vCPUs (AMD EPYC).", "CCSD(T) in a triple-zeta basis, and MP2 in a quadruple-zeta one, in the DFT code (5 atoms): 23 s on 8 vCPUs (AMD EPYC).", "CCSD(T) in a triple-zeta basis, and MP2 in a quadruple-zeta one, in the DFT code (3 atoms): 3 s on 4 vCPUs (AMD EPYC).", "PBE0-D3(BJ) single points of the two unrelaxed fragments, in the DFT code (5 atoms): 12 s on 4 vCPUs (AMD EPYC)."]}